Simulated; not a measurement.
{"formula": "Zr3Ir2PdAl3", "space_group": "P-62m", "property": "electric field gradients and quadrupole couplings", "method": {"name": "r²SCAN", "program": "our DFT code", "known_error": "These runs use's own PAW data, which differ from the ground state's."}, "notes": ["The gradients are for atoms at rest. Vzz is the tensor's principal value of largest size. A coupling is the size of eQVzz/h, for the isotope's tabulated quadrupole moment Q (Stone, IAEA, INDC(NDS)-0833, 2021).", "Spin–orbit coupling is left out, which can move the gradients at and beside Ir. In our tests it moved some heavy elements' by next to nothing, and Bi's in Bi₂Se₃ by over half."], "caution": "Some of these results are doubtful; see the notes after them.", "structure": {"cell": {"a": 7.218, "c": 3.472}, "sites": [["Zr", "3f", 0.4076, 0, 0], ["Ir", "2d", "1/3", "2/3", 0.5], ["Pd", "1a", 0, 0, 0], ["Al", "3g", 0.7398, 0, 0.5]], "relaxed_in": "r²SCAN", "starting_structure": "a calculated one from the Open Quantum Materials Database"}, "values": {"sites": {"Zr": {"Vzz_1e21_V_per_m2": 6.85, "asymmetry": 0.27, "isotope": "91Zr", "quadrupole_coupling_size_MHz": 29.1, "highest_NQR_line_MHz": 8.63}, "Ir": {"Vzz_1e21_V_per_m2": 44.7, "asymmetry": 0.0, "Vzz_axis": "along c", "isotope": "191Ir", "quadrupole_coupling_size_MHz": 882, "highest_NQR_line_MHz": 441}, "Pd": {"Vzz_1e21_V_per_m2": 7.67, "asymmetry": 0.0, "isotope": "105Pd", "quadrupole_coupling_size_MHz": 122, "highest_NQR_line_MHz": 36.7}, "Al": {"Vzz_1e21_V_per_m2": 1.16, "asymmetry": 0.48, "isotope": "27Al", "quadrupole_coupling_size_MHz": 4.12, "highest_NQR_line_MHz": 1.19}}}, "ground_state": {"method": "r²SCAN", "program": "our DFT code", "energy_above_hull_meV_per_atom": 10, "magnetic_order": "none"}, "notes_on_the_results": {"notes": ["By Löwdin's projections in our DFT code, Ir's d orbitals hold 8.02 electrons, and dxy + dx²−y² − (dxz + dyz)/2 − dz² is +0.01, with z along the axis of Vzz. These counts move charge from anions to cations, so they compare only between sites with like neighbours, and to about 0.03 electron. A positive imbalance makes Vzz more positive, but uneven p orbitals, which aren't counted, often outweigh it.", "The gradient at Pd is what is left of large parts that cancel. In our repeats of gradients over 0.3 × 10²¹ V/m² that passed our other checks, our DFT code's and VASP's sizes differed by over a quarter at 3 of 36 sites of Pd.", "The gradient at Ir is less sure than the known error says.", "At Zr, Pd and Al, a coarser mesh of k-points may change the gradient by up to a quarter, or by 0.04 × 10²¹ V/m² where it is small."]}, "run_times": {"this_property": ["Our DFT code, r²SCAN single point with electric field gradients (9 atoms, 3,456 k-points): 82 s on 4 vCPUs (Intel Xeon).", "Our DFT code, r²SCAN single point with electric field gradients on a coarser k-mesh as a check (9 atoms, 1,458 k-points): 1.8 min on 4 vCPUs (Intel Xeon).", "Our DFT code, r²SCAN single point (9 atoms, 686 k-points): 23 s on 4 vCPUs (AMD EPYC).", "Together these used 14 vCPU-minutes."]}}